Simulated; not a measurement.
{"formula": "BaGeSe2", "space_group": "Pmc2_1", "property": "infrared spectrum", "method": {"name": "r²SCAN+rVV10, from the harmonic vibrations at Γ and the Born charges, with the response to a field in r²SCAN", "program": "dft", "known_error": "In our tests of r²SCAN on 200 measured infrared and Raman lines of 41 crystals, half of the frequencies were within 1.6% and nine in ten within 7%, soft ones worst, but no intensity was compared with a measurement."}, "notes": ["By symmetry, the optical modes are 4A2, seen in Raman spectra alone; and 7A1 + 3B1 + 7B2, seen in both Raman and infrared spectra.", "Only a few kinds of bond are examined in naming a mode's motion, so it may also stretch others.", "The lines are at their harmonic, transverse frequencies. Stability away from Γ wasn't calculated. Intensities are areas, averaged over directions and for a mole of the formula as it's written. A relative one has the largest as 100, and is null where symmetry forbids the line. Brackets give the direction of the field that is absorbed. Only the main shares of the kinetic energy are given."], "caution": "The crystal's structure or ground state is in some doubt; see the notes after the results.", "structure": {"cell": {"a": 4.284, "b": 4.554, "c": 11.793}, "sites": [["Ba", "2a", 0, 0.2101, 0], ["Ge", "2b", 0.5, 0.3822, 0.2296], ["Se", "2a", 0, 0.277, 0.716], ["Se", "2b", 0.5, 0.2936, 0.43]], "relaxed_in": "r²SCAN+rVV10", "starting_structure": "a calculated one from the Open Quantum Materials Database"}, "values": {"infrared_active_lines": 17, "strongest_line_cm-1": 101, "its_intensity_km_per_mol": 402, "total_intensity_km_per_mol": 910, "highest_polar_longitudinal_frequency_cm-1": 271, "lines": [{"frequency_cm-1": 46, "symmetry": "A2", "relative_intensity": null, "raman_active": true, "kinetic_energy": "Ba 51%, Se 45%"}, {"frequency_cm-1": 49, "symmetry": "A1 (∥ c)", "relative_intensity": 0, "raman_active": true, "kinetic_energy": "Ba 64%, Se 35%"}, {"frequency_cm-1": 55, "symmetry": "A1 (∥ c)", "relative_intensity": 0, "raman_active": true, "kinetic_energy": "Se 52%, Ge 47%"}, {"frequency_cm-1": 59, "symmetry": "A2", "relative_intensity": null, "raman_active": true, "kinetic_energy": "Se 49%, Ge 34%, Ba 17%"}, {"frequency_cm-1": 70, "symmetry": "B1 (∥ a)", "relative_intensity": 12, "raman_active": true, "kinetic_energy": "Se 58%, Ba 29%"}, {"frequency_cm-1": 72, "symmetry": "B2 (∥ b)", "relative_intensity": 0, "raman_active": true, "kinetic_energy": "Se 48%, Ge 33%, Ba 19%"}, {"frequency_cm-1": 87, "symmetry": "B2 (∥ b)", "relative_intensity": 3, "raman_active": true, "kinetic_energy": "Se 55%, Ge 36%"}, {"frequency_cm-1": 97, "symmetry": "A2", "relative_intensity": null, "raman_active": true, "kinetic_energy": "Ge 60%, Se 40%", "motion": "stretches Ge–Se"}, {"frequency_cm-1": 101, "symmetry": "A1 (∥ c)", "relative_intensity": 18, "raman_active": true, "kinetic_energy": "Ba 51%, Se 33%, Ge 16%"}, {"frequency_cm-1": 101, "symmetry": "B1 (∥ a)", "relative_intensity": 100, "raman_active": true, "kinetic_energy": "Ge 67%, Se 31%", "motion": "stretches Ge–Se"}, {"frequency_cm-1": 104, "symmetry": "B2 (∥ b)", "relative_intensity": 0, "raman_active": true, "kinetic_energy": "Ba 95%"}, {"frequency_cm-1": 129, "symmetry": "A1 (∥ c)", "relative_intensity": 11, "raman_active": true, "kinetic_energy": "Se 74%, Ba 23%"}, {"frequency_cm-1": 130, "symmetry": "B2 (∥ b)", "relative_intensity": 5, "raman_active": true, "kinetic_energy": "Se 77%, Ba 17%"}, {"frequency_cm-1": 142, "symmetry": "B1 (∥ a)", "relative_intensity": 16, "raman_active": true, "kinetic_energy": "Se 68%, Ba 32%"}, {"frequency_cm-1": 143, "symmetry": "A2", "relative_intensity": null, "raman_active": true, "kinetic_energy": "Se 65%, Ba 32%"}, {"frequency_cm-1": 150, "symmetry": "B2 (∥ b)", "relative_intensity": 11, "raman_active": true, "kinetic_energy": "Se 78%, Ba 20%"}, {"frequency_cm-1": 154, "symmetry": "A1 (∥ c)", "relative_intensity": 0, "raman_active": true, "kinetic_energy": "Se 71%, Ba 22%"}, {"frequency_cm-1": 171, "symmetry": "A1 (∥ c)", "relative_intensity": 3, "raman_active": true, "kinetic_energy": "Se 51%, Ge 48%", "motion": "stretches Ge–Se"}, {"frequency_cm-1": 173, "symmetry": "B2 (∥ b)", "relative_intensity": 17, "raman_active": true, "kinetic_energy": "Se 50%, Ge 49%", "motion": "stretches Ge–Se"}, {"frequency_cm-1": 254, "symmetry": "A1 (∥ c)", "relative_intensity": 25, "raman_active": true, "kinetic_energy": "Ge 58%, Se 42%", "motion": "stretches Ge–Se"}, {"frequency_cm-1": 269, "symmetry": "B2 (∥ b)", "relative_intensity": 3, "raman_active": true, "kinetic_energy": "Ge 53%, Se 46%", "motion": "stretches Ge–Se"}]}, "ground_state": {"method": "r²SCAN+rVV10", "program": "dft", "energy_above_hull_meV_per_atom": 82, "magnetic_order": "none"}, "notes_on_the_results": {"notes": ["The Born charges, as means over directions and each element's atoms, are 2.64 for Ba, 2.13 for Ge and −2.38 for Se. A line's dipole needn't follow from the mean Born charges, since their principal values run from 0.42 to 3.88 for Ge and from −4.44 to −1.63 for Se.", "The remaining notes are on the crystal's structure and ground state.", "At its size, the gap in r²SCAN+rVV10 is typically 20 to 40% too narrow, by our tests, and can be under half the real one."]}, "run_times": {"this_property": ["r²SCAN+rVV10 finite-difference Γ-point phonons with their ground state (8 atoms, 100 k-points): 89 s on 16 vCPUs (Intel Xeon).", "r²SCAN DFPT permittivity and Born charges with their ground state (8 atoms, 100 k-points, 400-point k-mesh for the density and further k-points of its own for the field's response): 80 s on 16 vCPUs (AMD EPYC).", "Together these used 45 vCPU-minutes."]}}